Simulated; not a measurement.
{"formula": "Ni8GeP2", "space_group": "Immm", "property": "Bader charges", "method": {"name": "r²SCAN, with Bader's analysis of the density", "program": "our DFT code", "known_error": "In our tests on over 100 crystals, our DFT code's and VASP's mean charges of an element differed by 0.01 e in the median, and by about 0.3 e at most, in perchlorates, where our DFT code's match a calculation with all the electrons."}, "notes": ["Sites are numbered by element in the order of the structure's list, and are given only where an element's atoms differ by 0.05 e or more.", "A Bader charge is not an oxidation state: in a salt it's usually smaller, and in an alloy it also counts how the atoms share the space.", "Our own script averages the atoms' charges, and gives any maximum of the density on a bond between two like atoms of a non-metal or metalloid to those atoms.", "Electrons between the atoms, as in an electride, count as an atom's unless the density has a maximum there."], "structure": {"cell": {"a": 3.537, "b": 6.296, "c": 10.792}, "sites": [["Ni", "4g", 0, 0.3046, 0], ["Ni", "4i", 0, 0, 0.1453], ["Ni", "8l", 0, 0.2189, 0.3324], ["Ge", "2b", 0, 0.5, 0.5], ["P", "4j", 0.5, 0, 0.3222]], "relaxed_in": "r²SCAN", "starting_structure": "a calculated one from the Alexandria database"}, "values": {"mean_charges_e": {"Ni": 0.07, "Ge": 0.19, "P": -0.37}, "charges_of_unlike_sites_e": {"Ni1": 0.09, "Ni2": 0.0, "Ni3": 0.09}, "mean_basin_volumes_Å3": {"Ni": 10.3, "Ge": 12.4, "P": 12.7}}, "ground_state": {"method": "r²SCAN", "program": "our DFT code", "energy_above_hull_meV_per_atom": 68, "magnetic_order": "none"}, "run_times": {"this_property": ["Our DFT code, r²SCAN single point with Bader charges (11 atoms, 768 k-points): 38 s on 4 vCPUs (AMD EPYC)."]}}